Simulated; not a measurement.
{"formula": "Bi6TeO12", "space_group": "R-3", "property": "electric field gradients and quadrupole couplings", "method": {"name": "r²SCAN", "program": "dft", "known_error": "In our tests on 74 crystals, 83 quadrupole couplings of various elements lay typically 10% from the measured ones, and within 25% four times in five, though small ones can be far off."}, "notes": ["The gradients are for atoms at rest. Vzz is the tensor's principal value of largest size. A coupling is the size of eQVzz/h, for the isotope's tabulated quadrupole moment Q (Stone, IAEA, INDC(NDS)-0833, 2021, and for Bi arXiv:2503.19488). A site's number counts its element's sites in the structure's order. The gradients are calculated with harder PAW data than usual, which can change the gradients at elements other than Bi by about a tenth.", "Spin–orbit coupling is left out, which can move the gradients at and beside Bi and Te. In our tests it moved some heavy elements' by next to nothing, and Bi's in Bi₂Se₃ by over half.", "The remaining notes are on the crystal's structure and ground state.", "With spin–orbit coupling a gap in r²SCAN is usually too narrow, so it needn't be nearer the real one than the gap without."], "caution": "Some of these results are doubtful; see the notes after them.", "values": {"sites": {"Bi": {"Vzz_1e21_V_per_m2": -29.5, "asymmetry": 0.85, "Vzz_axis": "at right angles to c", "isotope": "209Bi", "quadrupole_coupling_size_MHz": 301, "highest_NQR_line_MHz": 47.1}, "Te": {"Vzz_1e21_V_per_m2": -0.054, "asymmetry": 0.0}, "O1": {"Vzz_1e21_V_per_m2": 12.1, "asymmetry": 0.33, "isotope": "17O", "quadrupole_coupling_size_MHz": 7.51, "highest_NQR_line_MHz": 2.21}, "O2": {"Vzz_1e21_V_per_m2": -5.99, "asymmetry": 0.8, "isotope": "17O", "quadrupole_coupling_size_MHz": 3.71, "highest_NQR_line_MHz": 1.01}}}, "structure": {"cell": {"a": 10.501, "c": 9.341}, "sites": [["Bi", "18f", 0.0459, 0.236, 0.6573], ["Te", "3a", 0, 0, 0], ["O", "18f", 0.0413, 0.1704, 0.8846], ["O", "18f", 0.0386, 0.1999, 0.3895]], "relaxed_in": "r²SCAN", "starting_structure": "a calculated one from the Open Quantum Materials Database"}, "ground_state": {"method": "r²SCAN", "program": "dft", "energy_above_hull_meV_per_atom": 12, "magnetic_order": "none"}, "notes_on_the_results": {"notes": ["By Löwdin's projections, Bi's p orbital along the axis of Vzz holds 0.63 electrons, and the two across it 0.51 each on average. These counts move charge from anions to cations, so they compare only between sites with like neighbours, and to about 0.03 electron. So small an imbalance says little about the gradient.", "Where the asymmetry is near 1, Vzz's sign and axis say little.", "The remaining notes are on the crystal's structure and ground state.", "Without spin–orbit coupling, a wide gap in r²SCAN of an oxide of Bi is typically within about 10% of the measured edge of absorption."]}, "run_times": {"this_property": ["r²SCAN single point with electric field gradients (19 atoms, 144 k-points, 800 eV cutoff): 8 s on 16 vCPUs (AMD EPYC).", "r²SCAN single point (19 atoms, 144 k-points): 5 s on 16 vCPUs (AMD EPYC).", "Together these used 3.5 vCPU-minutes."]}}